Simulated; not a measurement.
{"formula": "C13H15NO4Zn", "space_group": "P-1", "property": "spin–orbit splittings at the band edges", "method": {"name": "r²SCAN with spin–orbit coupling", "program": "dft", "known_error": "In our tests on 11 semiconductors with no atom heavier than tellurium, r²SCAN's split-off energies were typically 5% under the measured ones (in Carrier and Wei, arXiv:cond-mat/0403409), while its gaps are usually too narrow, and its spin splittings have had only one test against measurement (Sakano et al., arXiv:1205.3005)."}, "notes": ["The bands, and so the gap, were made self-consistent with spin–orbit coupling, with no atom moved.", "The crystal has an inversion, which with time reversal keeps every level twofold, so no band's spins are split.", "Coordinates of k are in the reciprocal axes of the conventional cell.", "The remaining notes are on the crystal's structure and ground state.", "In a crystal of molecules, the gap in r²SCAN+rVV10 was typically 35 to 45% narrower than by G₀W₀ in our tests."], "structure": {"cell": {"a": 6.985, "b": 9.431, "c": 9.577, "alpha": 72.69, "beta": 94.6, "gamma": 87.56}, "sites": [["N", "2i", 0.159, 0.0947, 0.1822], ["H", "2i", 0.0338, 0.6313, 0.4443], ["H", "2i", 0.1436, 0.5235, 0.2573], ["H", "2i", 0.1813, 0.418, 0.9379], ["H", "2i", 0.2569, 0.6848, 0.0257], ["H", "2i", 0.1227, 0.3783, 0.1216], ["H", "2i", 0.2777, 0.4567, 0.6586], ["H", "2i", 0.3194, 0.9446, 0.872], ["H", "2i", 0.3213, 0.2146, 0.8514], ["H", "2i", 0.288, 0.1431, 0.6514], ["H", "2i", 0.497, 0.2421, 0.6021], ["H", "2i", 0.3671, 0.3723, 0.0847], ["H", "2i", 0.4312, 0.2121, 0.3688], ["H", "2i", 0.4851, 0.5576, 0.6069], ["H", "2i", 0.5093, 0.948, 0.3936], ["H", "2i", 0.4585, 0.4739, 0.7925], ["Zn", "2i", 0.0618, 0.1389, 0.3675], ["C", "2i", 0.0862, 0.7024, 0.3455], ["C", "2i", 0.0886, 0.8539, 0.3275], ["C", "2i", 0.1495, 0.6423, 0.2381], ["C", "2i", 0.1582, 0.9467, 0.1967], ["C", "2i", 0.2135, 0.7307, 0.1106], ["C", "2i", 0.2181, 0.8855, 0.0877], ["C", "2i", 0.2171, 0.1875, 0.0621], ["C", "2i", 0.2749, 0.672, 0.6944], ["C", "2i", 0.2213, 0.3486, 0.0508], ["C", "2i", 0.276, 0.9866, 0.9597], ["C", "2i", 0.2763, 0.135, 0.948], ["C", "2i", 0.3786, 0.5313, 0.6864], ["C", "2i", 0.4053, 0.1578, 0.5816], ["O", "2i", 0.0281, 0.9187, 0.4213], ["O", "2i", 0.0932, 0.6702, 0.6999], ["O", "2i", 0.3213, 0.2046, 0.4323], ["O", "2i", 0.3677, 0.7821, 0.697]], "relaxed_in": "r²SCAN+rVV10", "starting_structure": "a measured one from the Crystallography Open Database"}, "values": {"r²SCAN_gap_without_the_coupling_eV": 2.42, "r²SCAN_gap_with_the_coupling_eV": 2.42, "valence_top_at": "zone-boundary point k = (0, 0, 0.5)", "conduction_bottom_at": "near k = (0.25, 0, −0.46)", "valence_spin_splitting_meV": 0, "valence_spin_splitting_coefficient_α_eV_Å": 0, "conduction_spin_splitting_meV": 0, "conduction_spin_splitting_coefficient_α_eV_Å": 0}, "ground_state": {"method": "r²SCAN+rVV10", "program": "dft", "energy_above_hull_meV_per_atom": 136, "magnetic_order": "none"}, "notes_on_the_results": {"notes": ["Without the coupling, neither edge is a threefold level that lies clear of the other bands, so no split-off energy is given.", "The remaining notes are on the crystal's structure and ground state.", "Its volume ends 6% smaller than in the measured structure from which it began. The calculation leaves out thermal and zero-point expansion."]}, "run_times": {"this_property": ["r²SCAN single point, 2 runs (68 atoms): 17 s (18 k-points) and 39 s (72 k-points) on 16 vCPUs (Intel Xeon).", "r²SCAN single point with band energies, 2 runs (68 atoms, 18 k-points): 14 s (bands at 39 k-points) and 62 s (bands at 77 k-points) on 16 vCPUs.", "r²SCAN+SOC single point with band energies (68 atoms, 18 k-points, with a search for the band edges over many further k-points): 52 s on 16 vCPUs (Intel Xeon).", "Together these used 49 vCPU-minutes."]}}